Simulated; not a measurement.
{"formula": "BiIn2GaS6", "space_group": "P2_1/m", "property": "point defect", "of": {"defect": "Pb on Bi's site"}, "method": {"name": "HSE06 supercell at one k-point, with the atoms held where r²SCAN+rVV10 left them after a search in PBEsol, and corrected for its size", "program": "VASP 6.6.1, with our DFT code for the band gap and the permittivities, and pydefect 0.10.1 for the correction", "known_error": "Only two deep acceptors' levels were checked, which were 0.06 and 0.13 eV deeper than measured."}, "notes": ["Charges from +3 to −1 were calculated, in a supercell of 60 atoms whose images lie 11.2 Å apart. There, at one mean-value k-point, away from Γ, VASP relaxed 18 defect structures with PBEsol, and then, with r²SCAN+rVV10, the best at each charge that the defect held. A relaxation stops, often at its first step in the second functional, once it is predicted to gain under 4 meV more in the first or 8 meV in the second, and that gain is counted. One that runs out of steps may have up to 50 meV left. The size correction (after Kumagai and Oba) uses a static permittivity of 13 to 25 by axis.", "Spin–orbit coupling is left out, and could move a level in the 6p shell of Pb by half an eV or more, though hardly one in its 6s shell.", "This Pb has no valence electron left to give once the defect's charge is +1, so at +3 the further holes are on the host's atoms. Only the nearest neighbours are listed, so longer bonds may be left out.", "In such a compound of Bi, HSE06's gap may be too wide as well as too narrow, and the levels' depths err with it.", "The remaining notes are on the crystal's structure and ground state.", "Without spin–orbit coupling, the gap in r²SCAN+rVV10 of a compound of Pb, Bi or Po can be far wider than the real one, as it is in PbTe and Bi₂Te₃.", "With spin–orbit coupling a gap in r²SCAN+rVV10 is usually too narrow, so it needn't be nearer the real one than the gap without."], "values": {"host_band_gap_eV": 2.72, "stable_charges": [3, 1, -1], "transition_levels": [{"charges": "+3/+1", "above_valence_band_eV": 0.59, "below_conduction_band_eV": 2.13}, {"charges": "+1/-1", "above_valence_band_eV": 0.6, "below_conduction_band_eV": 2.12}]}, "structure": {"cell": {"a": 11.186, "b": 3.8, "c": 12.283, "beta": 116.81}, "sites": [["Bi", "2e", 0.0936, 0.25, 0.388], ["In", "2e", 0.2401, 0.25, 0.7764], ["In", "2e", 0.4498, 0.25, 0.3563], ["Ga", "2e", 0.6666, 0.25, 0.9058], ["S", "2e", 0.0109, 0.25, 0.7803], ["S", "2e", 0.2381, 0.25, 0.1309], ["S", "2e", 0.4584, 0.25, 0.7336], ["S", "2e", 0.6418, 0.25, 0.0769], ["S", "2e", 0.656, 0.25, 0.5688], ["S", "2e", 0.8593, 0.25, 0.396]], "relaxed_in": "r²SCAN+rVV10", "starting_structure": "a calculated one from the Materials Project"}, "ground_state": {"method": "r²SCAN+rVV10", "program": "our DFT code", "energy_above_hull_meV_per_atom": 0, "magnetic_order": "none"}, "notes_on_the_results": {"notes": ["VASP then ran HSE06 on six of the defect's structures and on the perfect cell, with the atoms held. Those are the states that were stable in r²SCAN or might become so, and the hybrid hasn't tested any other charge. The valence-band top is the perfect cell's highest level, moved by r²SCAN's step from its k-point to the true top, and the gap of 2.7 eV is HSE06's by our DFT code. These values leave out spin–orbit coupling, which narrows the ground state's gap by 0.31 eV.", "As the Fermi level rises through the gap, the defect's charge goes from +3 to +1, then −1. (+3/+1) lies 0.59 eV above the valence-band top and 2.13 eV below the conduction-band bottom. It takes more than one electron at once (negative U), and there the charge +2 lies 0.22 eV higher. (+1/−1) lies 0.60 eV above the valence-band top and 2.12 eV below the conduction-band bottom. It takes more than one electron at once (negative U), and there the charge 0 lies 0.13 eV higher.", "Counting from the valence-band top, the study from r²SCAN+rVV10's energies, in the same gap, has (+3/+1) at 0.50 eV; (+1/−1) at 0.53 eV.", "At a charge of −1, it has 7 S at 2.79 to 3.17 Å, where Bi had 7 S at 2.66 to 3.22 Å. At a charge of +1, it has 7 S at 2.84 to 3.10 Å, where Bi had 7 S at 2.66 to 3.22 Å, and lies 0.4 Å off the site, and 2 S atoms have moved 0.9 to 1.0 Å off their sites, and two S have formed a bond of 2.09 Å. At a charge of +3, it has 6 S at 2.86 to 3.07 Å, where Bi had 7 S at 2.66 to 3.22 Å (of which 1 S is now 3.57 Å away), and lies 0.4 Å off the site, and 2 S atoms have moved 1.2 to 1.4 Å off their sites, and two S have formed a bond of 2.03 Å."]}, "run_times": {"this_property": ["Our DFT code, r²SCAN single point, 2 runs (20 atoms): 8 s (24 k-points) and 22 s (84 k-points) on 4 vCPUs (AMD EPYC 9R45).", "Our DFT code, r²SCAN single point with band energies, 5 runs (20 atoms): from 17 s (24 k-points, bands at 45 k-points) to 27 s (24 k-points, bands at 57 k-points) on 4 vCPUs, summing to 1.8 min.", "Our DFT code, HSE06 single point with band energies (20 atoms, 20 k-points, bands at 5 k-points): 2.4 min on 32 vCPUs (AMD EPYC).", "Our DFT code, r²SCAN DFPT Γ-point phonons, permittivity and Born charges with their ground state (20 atoms, 40 k-points, further k-points of its own for the field's response): 2.2 min on 16 vCPUs (Intel Xeon).", "pydefect, finite-size charge corrections, 27 runs: 2 to 4 s each on 4 vCPUs, summing to 66 s.", "Its runs, timed or not, include those on the perfect crystal, and the semilocal search for the defect's structures."]}}